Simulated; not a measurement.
{"material": "amorphous SiO₂/largely crystalline HfO₂ with an oxide layer of 75% Pm and 25% Ce", "family": "dipole layers between amorphous silica and largely crystalline hafnia", "design": {"dopant": "Ce", "codopant": "Pm", "share": 75}, "added_cations_1e14_per_cm2": {"Ce": 1.81, "Pm": 5.44}, "method": "Learned potentials made this structure. NEP89 quenched the two films, and PET-MAD relaxed them, and then, with every mass set to 25 u, melted the middle of the stack at 5000 K, held it at 3200 K for 4.5 ps, cooled it to 1400 K in 9 ps and then to 100 K, and relaxed it. r²SCAN in our DFT code at 500 eV (PAW, Γ point, dipole correction) then relaxed it for up to 12 steps, towards 0.12 eV/Å. Atoms tagged 0 stayed where the potentials put them, and those tagged 2 moved as one body. The undoped stacks' and crystalline oxides' values were calculated beforehand in our DFT code, with the same PAW files. A threshold shift is the vacuum step of a blank, which is the same stack with a layer of HfO₂, less this stack's. The learned potential is poor for open 4f shells, so it melted La in place of Pm, and only the DFT relaxation tells the two apart. There Pm is trivalent, with its 4f electrons held in the core, so their levels are left out of the gap.", "check_against_measurements": "This method missed its check: for six elements, differences between mean shifts were 0.32 V off, where 0.25 was allowed and predicting no change gives 0.44. That supports a large change's direction, and not its size. The other quantities are unchecked. No measured shift was compared for Ce. No measured shift was compared for Pm.", "limits": "There is no silicon channel, gate metal or fixed charge, and the layer was put at the interface by hand. The potentials have no explicit long-range electrostatics. PET-MAD's energies favour large dipoles more than r²SCAN's do, so it probably exaggerates differences between layers. The slab's free faces can set its gap. The melt's height is fixed by an assumed volume for each oxide, which the added thickness mostly repeats.", "note": "This is one small glass. Its step scatters from glass to glass by 0.6 to 1.2 V, depending on the layer, so only the mean of many is a prediction. A state's shares are as our DFT code divides it among the atoms, and another division would give other shares.", "caution": "Some of these results are doubtful; see the notes after them.", "zero_of_the_shifts": "The blank only adds HfO₂ to HfO₂, which should shift nothing, yet its vacuum step lies 0.26 ± 0.05 V from that of the stack with no layer, for an unknown cause. So the zero of these shifts is unsure by about that much, and those from the blank were mostly more negative than the measured ones.", "threshold_shift_of_all_cells_V": {"mean": -0.546, "standard_error": 0.064, "cells": 127, "mean_from_the_stack_with_no_layer": -0.279}, "r2SCAN": {"vacuum_step_hafnia_less_silica_eV": 0.612, "slab_gap_eV": 2.011, "highest_filled_state_shares": {"O": 0.95, "Si": 0.0, "Hf": 0.05, "Pm": 0.0, "Ce": 0.0}, "lowest_empty_state_shares": {"O": 0.04, "Si": 0.0, "Hf": 0.0, "Pm": 0.0, "Ce": 0.96}, "threshold_shift_V": -1.496, "largest_force_left_eV_per_angstrom": 0.233, "dopants": {"Ce": {"effective_coordination_number": 5.28, "oxygen_bond_angstrom": 2.212, "share_of_its_oxygens_on_Si": 0.0, "share_of_its_oxygens_on_Hf": 0.73}, "Pm": {"effective_coordination_number": 5.35, "oxygen_bond_angstrom": 2.344, "share_of_its_oxygens_on_Si": 0.48, "share_of_its_oxygens_on_Hf": 0.44}}, "Si_O_Si_bridges": 43, "oxygens_on_one_Si": 10, "O_O_bonds": 0}, "structure_from_the_learned_potentials": {"cell_angstrom": [10.5, 10.5, 29.0], "elements": "O Si O O O O Si O O O Si O O Si O O Si Si Si O O Si O O O Si Si O Si O O O Si O O Si Si O O Si O Si O Si O O O O Si Si O O Si O O Si O O Si O O O O O O O Si O O O Si O O O Hf O O O O O Hf O O Hf O O Hf O O O Hf O O O Hf O O O Hf O Hf O O O O O O O O O O O Hf O O Hf Hf Hf O O Hf O O Hf Hf Hf Hf Hf Hf Hf O O O Hf Hf Hf O O O O O O Hf O Pm Pm O O O O O O O O Pm Ce Pm Ce O O O O Pm Pm O", "tags": "010010001011001101110100101100110100100110001000000100100001011101101111112212221112112212212112212111222112122222112122222121222111111121111212111111111111111111111", "positions_angstrom": [[7.891, 5.193, 6.164], [9.36, 1.809, 10.164], [6.822, 0.282, 7.894], [1.609, 0.13, 7.844], [4.126, 1.273, 11.723], [0.536, 1.276, 5.722], [8.693, 3.921, 6.828], [8.406, 7.182, 7.865], [8.664, 5.202, 14.033], [0.491, 7.145, 7.757], [8.738, 4.615, 9.981], [7.824, 1.83, 9.7], [2.058, 3.404, 5.214], [9.74, 7.282, 8.804], [9.708, 6.03, 9.943], [8.452, 8.841, 11.932], [4.563, 2.6, 8.102], [4.581, 10.249, 11.407], [2.064, 8.578, 12.515], [7.465, 4.663, 10.891], [5.439, 8.671, 7.597], [9.721, 9.412, 11.118], [3.94, 5.146, 5.075], [1.858, 6.798, 5.484], [2.991, 5.44, 9.881], [4.308, 0.776, 5.774], [5.859, 7.368, 10.09], [1.919, 8.758, 14.109], [6.03, 9.64, 8.747], [7.02, 7.79, 5.691], [5.911, 9.787, 12.236], [10.046, 3.054, 14.283], [7.302, 1.797, 8.16], [9.847, 8.665, 9.671], [4.41, 7.724, 5.329], [0.564, 7.515, 6.161], [6.951, 8.547, 12.561], [9.622, 7.086, 5.533], [4.414, 2.258, 5.025], [3.175, 2.268, 10.868], [10.179, 10.398, 16.485], [1.221, 1.483, 8.646], [6.127, 2.892, 8.2], [3.434, 6.524, 5.811], [4.272, 7.763, 9.839], [3.928, 3.719, 7.148], [5.436, 10.142, 5.416], [4.317, 1.161, 7.365], [8.194, 6.815, 6.285], [3.628, 3.622, 5.559], [8.135, 2.38, 6.876], [10.171, 7.727, 15.403], [0.884, 2.815, 6.143], [3.536, 6.479, 7.421], [10.13, 1.44, 8.813], [1.424, 10.497, 6.222], [8.848, 4.271, 8.389], [2.868, 0.084, 5.486], [5.616, 8.594, 5.98], [10.132, 4.924, 16.238], [0.703, 9.109, 5.904], [9.722, 3.347, 10.671], [1.867, 1.577, 10.132], [6.875, 8.549, 9.618], [10.112, 3.799, 6.055], [4.048, 2.761, 9.602], [3.929, 6.347, 8.99], [1.507, 2.741, 7.659], [5.6, 5.946, 9.289], [0.563, 9.179, 11.996], [10.081, 4.632, 14.608], [5.013, 10.322, 9.816], [4.172, 5.871, 13.998], [9.565, 0.554, 11.15], [10.124, 0.574, 22.446], [8.377, 9.958, 22.159], [7.221, 8.23, 14.082], [6.625, 9.636, 23.97], [8.376, 7.235, 21.967], [8.372, 1.985, 21.959], [10.187, 4.844, 18.533], [4.871, 0.814, 18.358], [3.127, 8.616, 20.155], [4.874, 8.489, 23.548], [4.879, 8.871, 18.287], [0.872, 5.348, 13.909], [1.373, 8.491, 23.551], [1.373, 4.712, 22.161], [8.321, 0.892, 18.324], [4.874, 9.959, 22.156], [8.373, 3.236, 23.545], [10.127, 3.384, 20.087], [8.375, 4.71, 22.159], [10.143, 8.577, 19.967], [8.381, 7.488, 19.796], [3.125, 1.944, 23.915], [3.129, 7.195, 23.924], [8.481, 6.2, 18.195], [6.624, 5.824, 22.45], [3.154, 0.822, 20.331], [10.208, 10.037, 18.516], [2.158, 7.068, 12.02], [4.872, 4.711, 22.16], [6.621, 7.196, 23.918], [6.623, 1.944, 23.913], [10.157, 6.07, 20.228], [7.297, 2.679, 15.487], [4.87, 7.236, 21.964], [6.631, 8.615, 20.133], [4.872, 1.985, 21.959], [10.12, 1.942, 23.918], [1.373, 9.96, 22.158], [3.124, 0.574, 22.444], [1.371, 7.238, 21.969], [10.106, 0.817, 20.238], [8.412, 2.235, 19.863], [8.375, 8.488, 23.55], [3.088, 4.772, 18.497], [3.123, 9.637, 23.971], [1.37, 1.987, 21.961], [4.872, 3.236, 23.545], [10.126, 9.635, 23.974], [10.121, 7.193, 23.927], [1.404, 7.449, 19.797], [10.123, 5.826, 22.453], [1.356, 2.253, 19.835], [1.372, 3.238, 23.547], [6.626, 0.573, 22.443], [3.123, 5.826, 22.452], [6.601, 10.049, 18.734], [1.31, 3.61, 18.248], [3.124, 3.338, 20.016], [8.278, 8.881, 18.2], [4.806, 4.554, 15.255], [4.86, 7.46, 19.849], [4.854, 2.222, 19.803], [6.623, 4.384, 23.973], [4.72, 6.118, 18.386], [2.822, 3.5, 11.813], [4.79, 3.534, 18.125], [3.035, 6.063, 20.272], [10.123, 4.383, 23.975], [3.153, 10.059, 18.747], [3.122, 4.384, 23.975], [9.232, 2.105, 16.348], [4.88, 5.017, 11.96], [6.246, 7.256, 11.687], [5.483, 3.626, 13.541], [3.281, 9.405, 11.822], [1.447, 0.84, 18.397], [1.402, 6.171, 18.174], [6.629, 0.801, 20.32], [1.5, 8.849, 18.207], [8.544, 3.565, 18.202], [1.838, 6.694, 15.6], [6.567, 4.793, 18.389], [8.085, 6.784, 15.744], [10.058, 9.606, 14.508], [8.863, 0.639, 14.149], [6.275, 5.41, 16.195], [6.652, 6.126, 20.257], [3.153, 4.855, 16.37], [7.727, 2.806, 13.423], [1.223, 5.174, 11.547], [6.624, 3.287, 20.009]]}, "structure_after_r2SCAN": {"cell_angstrom": [10.5, 10.5, 29.0], "elements": "O Si O O O O Si O O O Si O O Si O O Si Si Si O O Si O O O Si Si O Si O O O Si O O Si Si O O Si O Si O Si O O O O Si Si O O Si O O Si O O Si O O O O O O O Si O O O Si O O O Hf O O O O O Hf O O Hf O O Hf O O O Hf O O O Hf O O O Hf O Hf O O O O O O O O O O O Hf O O Hf Hf Hf O O Hf O O Hf Hf Hf Hf Hf Hf Hf O O O Hf Hf Hf O O O O O O Hf O Pm Pm O O O O O O O O Pm Ce Pm Ce O O O O Pm Pm O", "tags": "010010001011001101110100101100110100100110001000000100100001011101101111112212221112112212212112212111222112122222112122222121222111111121111212111111111111111111111", "positions_angstrom": [[7.891, 5.193, 6.164], [9.368, 1.846, 10.147], [6.822, 0.282, 7.894], [1.609, 0.13, 7.844], [4.051, 1.052, 11.746], [0.536, 1.276, 5.722], [8.693, 3.921, 6.828], [8.406, 7.182, 7.865], [8.72, 4.799, 13.659], [0.491, 7.145, 7.757], [8.771, 4.619, 9.971], [7.83, 1.873, 9.686], [2.058, 3.404, 5.214], [9.74, 7.282, 8.804], [9.696, 6.034, 9.932], [8.431, 8.819, 11.827], [4.563, 2.6, 8.102], [4.516, 10.035, 11.416], [1.897, 8.372, 12.309], [7.444, 4.566, 10.786], [5.439, 8.671, 7.597], [9.7, 9.449, 11.048], [3.94, 5.146, 5.075], [1.858, 6.798, 5.484], [3.234, 5.255, 9.832], [4.308, 0.776, 5.774], [5.95, 7.318, 10.016], [1.786, 8.186, 13.887], [6.03, 9.64, 8.747], [7.02, 7.79, 5.691], [5.85, 9.536, 12.228], [10.112, 2.665, 13.962], [7.302, 1.797, 8.16], [9.836, 8.701, 9.605], [4.41, 7.724, 5.329], [0.564, 7.515, 6.161], [6.974, 8.36, 12.486], [9.622, 7.086, 5.533], [4.414, 2.258, 5.025], [3.198, 2.114, 10.893], [10.3, 10.047, 16.006], [1.221, 1.483, 8.646], [6.127, 2.892, 8.2], [3.434, 6.524, 5.811], [4.345, 7.684, 9.831], [3.928, 3.719, 7.148], [5.436, 10.142, 5.416], [4.317, 1.161, 7.365], [8.194, 6.815, 6.285], [3.628, 3.622, 5.559], [8.135, 2.38, 6.876], [9.997, 7.404, 15.209], [0.884, 2.815, 6.143], [3.536, 6.479, 7.421], [10.128, 1.463, 8.792], [1.424, 10.497, 6.222], [8.848, 4.271, 8.389], [2.868, 0.084, 5.486], [5.616, 8.594, 5.98], [10.192, 4.59, 15.834], [0.703, 9.109, 5.904], [9.784, 3.38, 10.63], [1.863, 1.538, 10.12], [6.911, 8.55, 9.571], [10.112, 3.799, 6.055], [4.12, 2.62, 9.637], [4.02, 6.304, 8.951], [1.507, 2.741, 7.659], [5.71, 5.946, 9.118], [0.513, 9.316, 11.977], [10.162, 4.25, 14.225], [4.992, 10.238, 9.831], [4.208, 5.672, 13.195], [9.493, 0.579, 11.114], [10.155, -0.085, 21.902], [8.408, 9.299, 21.615], [7.392, 7.988, 13.966], [6.656, 8.977, 23.427], [8.406, 6.575, 21.423], [8.403, 1.325, 21.416], [10.214, 4.22, 18.125], [4.904, 0.146, 17.797], [3.154, 7.977, 19.605], [4.905, 7.829, 23.004], [4.93, 8.182, 17.763], [0.892, 5.085, 13.564], [1.404, 7.831, 23.008], [1.404, 4.052, 21.618], [8.394, 0.263, 17.768], [4.904, 9.3, 21.612], [8.404, 2.576, 23.002], [10.194, 2.735, 19.645], [8.406, 4.05, 21.615], [10.177, 7.932, 19.36], [8.368, 6.816, 19.261], [3.156, 1.284, 23.371], [3.16, 6.535, 23.38], [8.474, 5.529, 17.667], [6.655, 5.164, 21.906], [3.211, 0.172, 19.781], [10.204, 9.436, 17.992], [1.68, 7.126, 11.356], [4.903, 4.052, 21.616], [6.652, 6.536, 23.375], [6.654, 1.284, 23.369], [10.148, 5.451, 19.746], [7.42, 2.763, 15.499], [4.901, 6.576, 21.42], [6.669, 7.978, 19.605], [4.903, 1.325, 21.415], [10.151, 1.283, 23.374], [1.404, 9.3, 21.615], [3.154, -0.085, 21.9], [1.402, 6.578, 21.425], [10.119, 0.159, 19.7], [8.436, 1.585, 19.349], [8.406, 7.828, 23.006], [3.106, 4.151, 17.94], [3.154, 8.977, 23.428], [1.401, 1.328, 21.418], [4.903, 2.576, 23.001], [10.156, 8.975, 23.431], [10.152, 6.533, 23.384], [1.446, 6.838, 19.304], [10.154, 5.166, 21.909], [1.398, 1.606, 19.313], [1.403, 2.578, 23.004], [6.657, -0.087, 21.9], [3.154, 5.166, 21.908], [6.629, 9.387, 18.19], [1.281, 2.937, 17.678], [3.138, 2.703, 19.459], [8.276, 8.218, 17.608], [4.627, 4.454, 14.613], [4.922, 6.762, 19.31], [4.86, 1.57, 19.237], [6.654, 3.724, 23.429], [4.76, 5.402, 17.884], [2.916, 3.387, 11.777], [4.734, 2.86, 17.518], [3.064, 5.418, 19.732], [10.154, 3.724, 23.431], [3.202, 9.39, 18.198], [3.153, 3.724, 23.431], [9.388, 1.682, 15.982], [5.107, 4.649, 11.446], [6.389, 7.074, 11.562], [5.533, 3.309, 13.167], [3.229, 9.18, 11.809], [1.48, 0.138, 17.927], [1.388, 5.527, 17.754], [6.676, 0.153, 19.763], [1.578, 8.139, 17.531], [8.656, 2.925, 17.773], [1.545, 6.437, 15.527], [6.583, 4.033, 17.644], [8.125, 6.192, 15.426], [9.703, 9.201, 14.228], [8.535, 0.427, 14.124], [6.084, 5.23, 15.607], [6.69, 5.461, 19.68], [3.061, 4.578, 15.828], [7.684, 2.589, 13.415], [1.374, 5.023, 11.383], [6.624, 2.625, 19.358]]}, "notes_on_the_results": {"known_limit": "Where our DFT code holds a lanthanide's 4f shell in the core, it uses pslibrary's PAW files with an added f projector. That projector was set by agreement with VASP, so a repeat in VASP isn't wholly independent. "}, "run_times": ["melt and quench of 2 cells with the learned potential PET-MAD, 64 runs (165 atoms): 2,588 to 6,067 s each on 4 vCPUs (AMD EPYC, Intel Xeon).", "r²SCAN relaxation in our DFT code, 128 runs (165 atoms): 529 to 2,604 s each on 16 vCPUs (AMD EPYC, Intel Xeon).", "HSE06 single point in our DFT code, 4 runs (165 atoms): 817 to 1,322 s each on 16 vCPUs (AMD EPYC, Intel Xeon)."]}